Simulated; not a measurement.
{"formula": "Y3Zn8", "space_group": "Immm", "property": "electron–phonon coupling and superconductivity", "method": {"name": "An attempt at harmonic phonons and their coupling to the electrons by linear response in r²SCAN, without spin–orbit coupling", "program": "dft", "known_error": "In our tests, several metals that have been made had an imaginary phonon in PBEsol, and of the 48 that didn't, three had one in r²SCAN."}, "values": {"electron_phonon_coupling_lambda": null, "superconducting_temperature_K": null}, "structure": {"cell": {"a": 3.658, "b": 4.312, "c": 26.441}, "sites": [["Y", "2a", 0, 0, 0], ["Y", "4j", 0.5, 0, 0.3543], ["Zn", "4i", 0, 0, 0.256], ["Zn", "4i", 0, 0, 0.4518], ["Zn", "4j", 0.5, 0, 0.0951], ["Zn", "4j", 0.5, 0, 0.1892]], "relaxed_in": "r²SCAN", "starting_structure": "a calculated one from the Alexandria database"}, "ground_state": {"method": "r²SCAN", "program": "dft", "energy_above_hull_meV_per_atom": 23, "magnetic_order": "none"}, "notes_on_the_results": {"notes": ["No value is given. In r²SCAN it has an imaginary harmonic phonon, of 0.8i meV at q = (0.4, 0.4, 0) in the reciprocal axes of the cell that is given, which is small enough to be an error of the meshes or the functional. In that phonon, Zn has 83% of the atoms' mean square displacement and Y 17%. That displacement is 83% along a and 15% along b. Of the mean square motion between Zn and its nearest neighbours (Zn), nearly all is across the bonds. The interpolated phonons have a larger imaginary one, of 5.2i meV, which may be a real instability or the interpolation's fault. There were 2 runs, in which the phonons' mesh, the k-points and the Fermi surface's mesh stood for supercells of the following widths. At 13, 39 and 104 Å, some phonons came out imaginary between the calculated wavevectors. At 18, 37 and 110 Å, a calculated phonon was imaginary, at 0.8i meV. No larger mesh was tried, by our limits on a calculation's memory and time."]}, "run_times": {"this_property": ["r²SCAN single point (11 atoms, 49 k-points): 10 s on 4 vCPUs (Intel Xeon).", "r²SCAN single point (11 atoms, 480 k-points): 11 s on 16 vCPUs (Intel Xeon).", "r²SCAN relaxation (11 atoms, 200 k-points, 3 steps): 8 s on 16 vCPUs (Intel Xeon).", "r²SCAN DFPT electron–phonon coupling with its ground state, Boltzmann resistivity and Eliashberg equations, completed despite an imaginary phonon, 2 runs (11 atoms): 76 min (200 k-points, 25-point q-mesh, 5,400-point fine k- and q-mesh) and 2.0 h (405 k-points, 15-point q-mesh, 7,680-point fine k- and q-mesh) on 60 vCPUs (Intel Xeon).", "Together these used 199 vCPU-hours."]}}